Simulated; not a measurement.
{"formula": "TaRuAs", "space_group": "F-43m", "property": "point defect", "of": {"defect": "Se on As's site"}, "method": {"name": "DD-RSH-CAM supercell at one k-point, with the atoms held where r²SCAN left them after a search in PBEsol, and corrected for its size", "program": "VASP 6.6.1, with our DFT code for the band gap and the permittivities, and pydefect 0.10.1 for the correction", "known_error": "Seventeen donors' levels were 0.19 eV from measured ones on average, but the six deeper than 0.1 eV were 0.4 off and the worst 1.7."}, "notes": ["Charges from +1 to −1 were calculated, in a supercell of 48 atoms whose images lie 10.3 Å apart. There, at one mean-value k-point, away from Γ, VASP relaxed ten defect structures with PBEsol, and then, with r²SCAN, the best at each charge that the defect held. A relaxation stops, often at its first step in the second functional, once it is predicted to gain under 4 meV more in the first or 8 meV in the second, and that gain is counted. One that runs out of steps may have up to 50 meV left. The size correction (after Kumagai and Oba) uses a static permittivity of 29.", "Only the nearest neighbours are listed, so longer bonds may be left out.", "A shallow level's depth isn't the hybrid's own, since the model takes its mass and permittivity from the study in r²SCAN."], "caution": "Some of these results are doubtful; see the notes after them.", "structure": {"cell": {"a": 5.934}, "sites": [["Ta", "4a", 0, 0, 0], ["Ru", "4c", 0.25, 0.25, 0.25], ["As", "4b", 0.5, 0.5, 0.5]], "relaxed_in": "r²SCAN", "starting_structure": "a calculated one from the Alexandria database"}, "values": {"host_band_gap_eV": 1.12, "stable_charges": [1, 0], "transition_levels": [{"charges": "+1/0", "above_valence_band_eV": 1.12, "below_conduction_band_eV": 0.0, "kind": "shallow donor"}]}, "ground_state": {"method": "r²SCAN", "program": "our DFT code", "energy_above_hull_meV_per_atom": 0, "magnetic_order": "none"}, "notes_on_the_results": {"notes": ["VASP then ran DD-RSH-CAM on two of the defect's structures and on the perfect cell, with the atoms held. Those are the states that were stable in r²SCAN or might become so, and the hybrid hasn't tested any other charge. The valence-band top is the perfect cell's highest level, moved by r²SCAN's step from its k-point to the true top, and the gap of 1.1 eV is DD-RSH-CAM's by our DFT code. These values leave out spin–orbit coupling, which narrows the ground state's gap by 0.02 eV. DD-RSH-CAM's share of exact exchange falls from 100% at short range to 6% at long range, which is the inverse of the crystal's electronic permittivity, and is half way between at 0.3 Å. Where a band edge is made of d levels whose shell isn't full, DD-RSH-CAM's gap can be far too wide: by 1 to 3 eV in the monoxides from MnO to NiO (Liu et al., 2020, J. Phys.: Condens. Matter 32, 015502). In our tests it is 0.7 eV too wide in TiO₂, whose shell is empty, and in LiCoO₂, whose cobalt has no moment, it is 6.5 eV where HSE06 gives 4.2.", "As the Fermi level rises through the gap, the defect's charge goes from +1 to 0. (+1/0) is shallow: no deeper state of its electron was found, and a hydrogen-like model with a calculated band mass of 0.32 free-electron masses binds it by under 0.01 eV. No negative state was found to be stable in the gap.", "Counting from the valence-band top, the study from r²SCAN's energies, in HSE06's gap of 1.3 eV, has (+1/0) shallow, under 0.01 eV from the conduction-band bottom by a hydrogen-like model.", "At a charge of +1, it has 4 Ru at 2.56 Å and 6 Ta at 2.99 Å, where As had 4 Ru at 2.57 Å and 6 Ta at 2.97 Å.", "This method can miss carriers that trap themselves on low-spin Co in its oxides, so it may miss one on Ru here, and a shallow level may in truth be deep. At a charge of −1 the extra electrons spread widely from each of the search's usual starting structures that settled in PBEsol, whose conduction band lies too low. So four distorted starting structures were relaxed again at a k-point where that band lies 0.45 eV higher. None gave a settled structure with those electrons localised in the gap. A DX centre isn't ruled out.", "The remaining notes are on the crystal's structure and ground state.", "At its size, the gap in r²SCAN is typically 20 to 40% too narrow, by our tests, and can be under half the real one."]}, "run_times": {"this_property": ["Our DFT code, r²SCAN DFPT permittivity and Born charges with their ground state (3 atoms, 432 k-points, further k-points of its own for the field's response): 14 s on 4 vCPUs (AMD EPYC).", "Our DFT code, RPA@r²SCAN dielectric matrix at one q-point with its ground state (3 atoms, 2×2×2 k-mesh, 469 empty bands, 150 eV screening cutoff): 5 s on 4 vCPUs (Intel Xeon).", "Our DFT code, DD-RSH-CAM single point (3 atoms, 7×7×7 k-mesh): 14 s on 16 vCPUs (AMD EPYC).", "Our DFT code, DD-RSH-CAM's screened stand-in single point with band energies (3 atoms, 7×7×7 k-mesh, bands at 4 k-points): 30 s on 16 vCPUs (AMD EPYC).", "Our DFT code, r²SCAN single point (3 atoms, 6×6×6 k-mesh): 5 s on 4 vCPUs (Intel Xeon).", "Our DFT code, HSE06 single point with band energies (3 atoms, 7×7×7 k-mesh, bands at 4 k-points): 38 s on 16 vCPUs (AMD EPYC).", "Our DFT code, r²SCAN single point with band energies (3 atoms, 7×7×7 k-mesh, bands at 4 k-points): 4 s on 4 vCPUs (AMD EPYC).", "Our DFT code, r²SCAN DFPT Γ-point phonons, permittivity and Born charges with their ground state (3 atoms, 432 k-points, further k-points of its own for the field's response): 23 s on 4 vCPUs (AMD EPYC).", "pydefect, finite-size charge corrections, 11 runs: 2 to 3 s each on 4 vCPUs (AMD EPYC), summing to 30 s.", "Its runs, timed or not, include those on the perfect crystal, and the semilocal search for the defect's structures."]}}